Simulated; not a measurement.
{"formula": "La4SiO8", "space_group": "Pnma", "property": "point defect", "of": {"defect": "F on O's site", "site": ["O", "8d", 0.0043, 0.5148, 0.26]}, "method": {"name": "r²SCAN supercell at one k-point, searched from several starting structures in PBEsol, relaxed in VASP, given its energies by single points in our DFT code, corrected for its size, and set against HSE06's band edges", "program": "VASP 6.6.1 for the supercells' structures, with our DFT code for their energies, our DFT code for the band edges and the permittivity, and pydefect 0.10.1 for the correction", "known_error": "Twenty donors' levels were 0.15 eV from measured ones on average, but the seven deeper than 0.1 eV were 0.4 off and the worst 1.4; formation energies were 0.5 eV off for Schottky and Frenkel pairs, nearly all in halides, and a like calculation of neutral oxygen vacancies was 0.8 eV off. All those tests but the oxygen vacancies' had VASP's energies for the supercells, and not our DFT code's. The cells weren't relaxed again in our DFT code, which would usually change the energies only slightly. A capture's relaxation and emission peak are more sensitive to that."}, "notes": ["The remaining notes are on the crystal's structure and ground state.", "The gap in r²SCAN is typically 20 to 30% too narrow, by our tests."], "caution": "Some of these results are doubtful; see the notes after them.", "values": {"host_band_gap_eV": 5.7, "stable_charges": [1, 0, -1], "transition_levels": [{"charges": "+1/0", "above_valence_band_eV": 4.88, "below_conduction_band_eV": 0.83}, {"charges": "0/-1", "above_valence_band_eV": 5.21, "below_conduction_band_eV": 0.49}], "formation_energy_with_fermi_level_at_valence_band_top_eV": {"+1": -3.54, "0": 1.33, "-1": 6.54}, "formation_energy_with_fermi_level_in_mid_gap_eV": -0.69, "growth_for_these_energies": {"favours_the_defect": "most", "chemical_potentials_from_elements_at_0_K_eV": {"F": -5.79, "O": -5.07}, "in_equilibrium_with": ["solid La₂SiO₅ from the Materials Project", "solid La₆Si₁₁ (structure by analogy)", "solid LaOF from the Materials Project"]}, "unpaired_electrons": {"+1": 0, "0": 1, "-1": 0}, "capture_of_a_carrier": {"charge_before": 0, "captures": "hole", "zero_phonon_line_eV": 4.88, "relaxation_energy_eV": 0.96, "mean_phonon_energy_meV": 53, "huang_rhys_factor": 18.1, "classical_barrier_to_nonradiative_capture_eV": 4.0, "emission_peak_if_radiative_eV": 3.92, "emission_width_at_300_K_eV": 0.6}}, "structure": {"cell": {"a": 18.127, "b": 7.642, "c": 5.795}, "sites": [["La", "4c", 0.0095, 0.25, 0.0124], ["La", "4c", 0.2185, 0.25, 0.0275], ["La", "8d", 0.1053, 0.0085, 0.514], ["Si", "4c", 0.3082, 0.25, 0.4927], ["O", "4c", 0.1166, 0.25, 0.2592], ["O", "4c", 0.1246, 0.25, 0.7688], ["O", "4c", 0.3386, 0.25, 0.7605], ["O", "4c", 0.3764, 0.25, 0.3014], ["O", "8d", 0.0043, 0.5148, 0.26], ["O", "8d", 0.2409, 0.5747, 0.9328]], "relaxed_in": "r²SCAN", "starting_structure": "a guess, made by putting other elements into another crystal's structure, and relaxing or resizing it with learned potentials"}, "ground_state": {"method": "r²SCAN", "program": "our DFT code", "energy_above_hull_meV_per_atom": 0, "magnetic_order": "none"}, "notes_on_the_results": {"notes": ["Charges from +1 to −1 were calculated, in a supercell of 104 atoms whose images lie 9.6 Å apart. There, at one mean-value k-point, away from Γ, VASP relaxed 13 defect structures with PBEsol, and then, with r²SCAN, the best at each charge that the defect held. A relaxation stops, often at its first step in the second functional, once it is predicted to gain under 4 meV more in the first or 8 meV in the second, and that gain is counted. One that runs out of steps may have up to 50 meV left. The size correction (after Kumagai and Oba) uses a static permittivity of 15.2 to 19.7 by axis. Of three sites it is on the one that is lowest at a charge of +1, by 0.96 and 1.48 eV in PBEsol. Its other charges were started only there, and on another site its levels may differ. Of the six sites that O has, only three were calculated.", "Aligned by the mean electrostatic potential, HSE06's valence-band top lies 0.66 eV below r²SCAN's, and its conduction-band bottom 0.48 eV above r²SCAN's, whose gap is 4.56 eV with the supercell's settings. Unless it is said below, a deep level stays put while those edges move, so its depth changes by that edge's shift.", "The formation energies and levels are from single points in our DFT code with r²SCAN, at the same k-point, on the structures that VASP relaxed: the perfect cell's and the defect's at charges of +1, 0 and −1. The elements' energies are our DFT code's too, as the chemical potentials are. The structures, the spins, the orbitals that decide which states count and the relaxation that follows a capture are VASP's. So are r²SCAN's own gap and band edges above, and the energy by which the perfect crystal traps a carrier, which therefore compares only roughly with the energies here.", "At a charge of +1, it has 4 La at 2.49 to 2.60 Å and 4 O at 2.72 to 3.00 Å, where O had 4 La at 2.36 to 2.48 Å and 4 O at 2.80 to 3.03 Å. At a charge of 0, with one unpaired electron and 63% of the atoms' spin on four La, it has 4 La at 2.48 to 2.51 Å and 5 O at 2.76 to 2.95 Å, where O had 4 La at 2.36 to 2.48 Å and 5 O at 2.80 to 3.10 Å. At a charge of −1, it has 4 La at 2.42 to 2.50 Å and 4 O at 2.75 to 2.93 Å, where O had 4 La at 2.36 to 2.48 Å and 4 O at 2.80 to 3.10 Å.", "At a charge of 0 the defect can capture a hole from the valence-band top, which frees 4.88 eV. The atoms then move, by 2.8 amu^½ Å in mass-weighted distance, and give 0.96 eV to phonons, so the emission peaks at 3.92 eV. Of that relaxation, 0.28 eV is the correction for the cell's size, mostly for the ions' polarisation beyond it. The motion and its forces are only those within the cell. By the forces that set off that motion, the phonons' mean energy is 53 meV, and so the Huang–Rhys factor is 18. That makes the band 0.53 eV wide at half its height in the cold, and 0.60 eV at 300 K. The two states' parabolas cross 4.0 eV up, which is the classical barrier to capture without light. Any error in HSE06's gap passes into these energies. Stiff modes rule the phonons' mean energy, so the Huang–Rhys factor is a lower bound. The hole is taken from its band's edge, though by this method it first traps itself in this crystal, by 0.85 eV, which would lower the zero-phonon line by as much. In our tests in GaN, this method's emission peaks were 0.15 to 0.9 eV too low.", "Much of the conduction-band bottom lies on La, whose 4f levels r²SCAN misplaces, so the defect's levels are less sure than usual.", "F₂ and O₂ are taken as no richer than at 1000 K and 1 bar, and all else is at 0 K. With the Fermi level less than 3.54 eV above the valence-band top its energy is below zero, so it would form until it had pushed the Fermi level back.", "Only the nearest neighbours are listed, so longer bonds may be left out. HSE06 often makes so wide a gap too narrow, by a few tenths of an eV or, in the widest, by over 2 eV, so levels may lie further from one edge or both than is given, and one just inside the true gap may be missed. The edges' error also passes into the formation energies of charged states, and of those with a shallow or localised carrier."]}, "run_times": {"this_property": ["Our DFT code, r²SCAN single point (52 atoms, 12 k-points): 14 s on 4 vCPUs (AMD EPYC).", "Our DFT code, HSE06 single point with band energies (52 atoms, 8 k-points, bands at 2 k-points): 5.4 min on 32 vCPUs (AMD EPYC).", "Our DFT code, r²SCAN single point with band energies (52 atoms, 30 k-points, bands at 4 k-points): 11 s on 16 vCPUs (AMD EPYC).", "Our DFT code, r²SCAN DFPT Γ-point phonons, permittivity and Born charges with their ground state (52 atoms, 12 k-points, further k-points of its own for the field's response): 3.9 min on 16 vCPUs (Intel Xeon).", "pydefect, finite-size charge corrections, 14 runs: 2 to 4 s each on 4 vCPUs, summing to 36 s.", "Our DFT code, r²SCAN single point, 4 runs (104 atoms, 1 k-point): from 2.0 min to 3.9 min (spin-polarised) on 4 vCPUs (Intel Xeon), summing to 10 min.", "Its runs, timed or not, include those on the perfect crystal, and any on an element, but not those behind its hull of competing phases."]}}